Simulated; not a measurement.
{"formula": "VN", "space_group": "Fm-3m", "property": "the elastic constants, and the bulk, shear and Young's moduli", "method": {"name": "small strains, starting from the crystal as relaxed in r²SCAN", "program": "our DFT code", "run_in": "r²SCAN", "as_run": ["Our DFT code strained the relaxed crystal, in r²SCAN."], "in_general": "The cell is strained slightly along each independent direction, its atoms are relaxed, and the elastic constants are read from the stresses, in the ground state's own method and magnetic order. The moduli are Hill's means for a dense polycrystal at 0 K. They say how a perfect crystal gives at first, and nothing of when it yields or breaks. Our DFT code, VASP or ABINIT gives the forces and stresses, and our own scripts fit the constants to them. Outside our DFT code they also relax the atoms, and they correct VASP's stress for its cutoff."}, "notes": ["Our DFT code strained the relaxed crystal, in r²SCAN."], "caution": "Some of these results are doubtful; see the notes after them.", "values": {"bulk_modulus_in_GPa": null, "shear_modulus_in_GPa": null, "Young's_modulus_in_GPa": null}, "structure": {"cell": {"a": 4.148}, "sites": [["V", "4a", 0, 0, 0], ["N", "4b", 0.5, 0.5, 0.5]], "relaxed_in": "r²SCAN", "starting_structure": "a measured one from the Crystallography Open Database"}, "notes_on_the_results": {"notes": ["Stiffness: no reliable result. A strained cell lies 0.6 meV per atom lower than it would if its stress were linear in the strain, so the stresses give no reliable elastic constants. That can happen where a strain lets an open shell's orbitals or spins settle into another state, or where the crystal is near an instability.", "A linear fit to the stresses all the same gives, in GPa, C₁₁ = 460, C₁₂ = 186, C₄₄ = 145 (atoms relaxed under strains of about 2%, averaged over magnetic domains). Hill's mean of those gives a bulk modulus of 277 GPa and a shear modulus of 141 GPa. These numbers may be far off, and don't count as results."]}, "run_times": {"this_calculation": ["Our DFT code, r²SCAN relaxation in a fixed cell for the elastic constants, 5 runs (4 atoms, 11,250 k-points, spin-polarised, 1 step): 25 s to 2.0 min each on 16 vCPUs (Intel Xeon), summing to 6.9 min."]}}